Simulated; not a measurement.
{"formula": "AgC3O2N4H3", "space_group": "P-1", "property": "large polarons", "method": {"name": "r²SCAN+rVV10, by Fröhlich's model and Feynman's solution of it, from the band masses, the Born charges and the vibrations at Γ, with the response to a field in r²SCAN", "program": "dft", "known_error": "In our tests on six simple semiconductors and halides, the electrons' coupling lay within 20% of the value that follows from measurements in five (listed by Devreese, arXiv:cond-mat/0004497) and was half of it in CuCl (whose measured phonon we took from memory), and holes, edges of d or f bands and compounds of Pb, Bi or Po weren't tested."}, "notes": ["Masses are in electron masses, at the polar phonons' energy from each band edge, and α is the Fröhlich coupling. The model leaves out short-range forces, which can trap a carrier whatever its α.", "Here k is in the reciprocal vectors of the cell that is given.", "The remaining notes are on the crystal's structure and ground state.", "r²SCAN+rVV10 puts Cu's and Ag's filled d levels too high, so such a compound's gap is typically 0.6 to 1.1 eV too narrow, and can close."], "caution": "Some of these results are doubtful; see the notes after them.", "structure": {"cell": {"a": 4.994, "b": 7.522, "c": 8.178, "alpha": 110.29, "beta": 100.75, "gamma": 105.26}, "sites": [["Ag", "2i", 0.1118, 0.3371, 0.4572], ["C", "2i", 0.2789, 0.7467, 0.2771], ["C", "2i", 0.3337, 0.6672, 0.8555], ["C", "2i", 0.4525, 0.2267, 0.9501], ["O", "2i", 0.1105, 0.7125, 0.8286], ["O", "2i", 0.4091, 0.5454, 0.7408], ["N", "2i", 0.1611, 0.8622, 0.3782], ["N", "2i", 0.2213, 1.031, 0.3455], ["N", "2i", 0.3675, 1.0204, 0.2302], ["N", "2i", 0.408, 0.8433, 0.1869], ["H", "2i", 0.2782, 0.5991, 0.2662], ["H", "2i", 0.284, 0.0951, 0.9428], ["H", "2i", 0.351, 0.3264, 0.9171]], "relaxed_in": "r²SCAN+rVV10", "starting_structure": "a measured one from the Crystallography Open Database"}, "values": {"electron_frohlich_coupling": 6.88, "electron_polaron_binding_meV": null, "electron_polaron_mass_m_e": null, "hole_frohlich_coupling": null, "hole_polaron_binding_meV": null, "hole_polaron_mass_m_e": null, "mean_longitudinal_polar_phonon_meV": 21}, "ground_state": {"method": "r²SCAN+rVV10", "program": "dft", "energy_above_hull_meV_per_atom": 324, "magnetic_order": "none"}, "notes_on_the_results": {"notes": ["ε∞ is 3.04 and ε₀ is 5.14, and 1/ε∞ − 1/ε₀, as a mean over directions, is 0.131. The longitudinal polar modes that screen most lie between 8 and 101 meV. One mean stands for them only roughly.", "Electrons, at the zone-boundary point k = (0.5, 0, 0): the conductivity mass is 2.9, and α uses ⟨√m⟩² = 3.2. Summed over the polar modes, α is 6.88, and with a mean phonon of 21 meV the length √(ħ/2mω) is 7.5 Å. The polaron is bound by 164 meV, and its mass is 58. By direction and band, the masses run from about 1.6 to 6.0 or more, so one mass stands for them only roughly. The polaron's binding and mass count as no value, since so strongly coupled a carrier may well trap itself and hop, which a large polaron's model doesn't describe.", "Holes, at the zone-boundary point k = (0.5, 0, −0.5): the conductivity mass is 6.0, and α uses ⟨√m⟩² = 8.9. Summed over the polar modes, α is 12.10, and with a mean phonon of 20 meV the length √(ħ/2mω) is 4.6 Å. The polaron is bound by 370 meV, and its mass is 7000. With the band's anisotropy, the coupling is taken to add to the polaron's mass as α = 16.33 would in a round band. By direction and band, the masses run from about 2.5 to 44 or more, so one mass stands for them only roughly. The polaron's binding and mass are unsure, since so strongly coupled a carrier may well trap itself and hop, which a large polaron's model doesn't describe. None of these numbers for the holes counts as a value, since in r²SCAN+rVV10 another valley at a point near k = (0.15, −0.49, 0.21), or a flat stretch of the band, lies within 0.05 eV of their edge, and the model leaves that out."]}, "run_times": {"this_property": ["r²SCAN+rVV10 finite-difference Γ-point phonons with their ground state (26 atoms, 45 k-points): 6.2 min on 16 vCPUs (Intel Xeon).", "r²SCAN DFPT permittivity and Born charges with their ground state (26 atoms, 45 k-points, further k-points of its own for the field's response): 11 s on 16 vCPUs (AMD EPYC).", "r²SCAN+rVV10 single point with band energies, 4 runs (26 atoms, 45 k-points): from 9 s (bands at 45 k-points) to 16 s (bands at 189 k-points) on 16 vCPUs, summing to 46 s.", "Together these used 1.9 vCPU-hours."]}}